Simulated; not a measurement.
{"formula": "LiAgPuS3", "space_group": "P2_1/m", "property": "band gap", "method": {"name": "HSE06, without phonons or spin–orbit coupling", "program": "dft", "known_error": "We have no test on such magnets, and in our tests on four magnetic dioxides of actinides HSE06 missed the measured gap by 0.3 eV on average."}, "notes": ["Whether the gap is direct is judged in the zone of the magnetic cell, which is twice as large as the crystal's primitive cell and folds its bands.", "Spin–orbit coupling, which is left out, splits a partly filled f shell, and may change this gap markedly.", "The remaining notes are on the crystal's structure and ground state.", "A partly filled 5f shell has several states in r²SCAN, and a calculation can end in one that is up to 0.1 eV per atom above the lowest, with another gap and another ranking of the magnetic orders.", "r²SCAN puts the filled 5f levels of plutonium too high and the empty ones too low, so the real gap may be much wider than r²SCAN's.", "r²SCAN can choose the wrong magnetic order, or give one to a crystal that really has none."], "caution": "The crystal's structure or ground state is in some doubt; see the notes after the results.", "values": {"band_gap_eV": 1.01, "gap_type": "indirect", "least_direct_gap_eV": 1.25, "band_gap_with_spin_orbit_eV": null}, "structure": {"cell": {"a": 6.352, "b": 4.067, "c": 9.869, "beta": 94.99}, "sites": [["Li", "2e", 0.2544, 0.25, 0.4926], ["Ag", "2e", 0.5346, 0.25, 0.2239], ["Pu", "2e", 0.923, 0.25, 0.8199], ["S", "2e", 0.238, 0.25, 0.0323], ["S", "2e", 0.6013, 0.25, 0.6405], ["S", "2e", 0.9156, 0.25, 0.3203]], "relaxed_in": "r²SCAN", "starting_structure": "a calculated one from the Alexandria database"}, "ground_state": {"method": "r²SCAN", "program": "dft", "energy_above_hull_meV_per_atom": 21, "band_gap_eV": 0.34, "band_gap_with_spin_orbit_eV": 0.26, "magnetic_order": "antiferromagnetic", "kind_of_order_is_decided_in_this_method": false}, "notes_on_the_results": {"notes": ["HSE06 with spin–orbit coupling isn't set up here for magnets. The change that the coupling makes in r²SCAN would leave a gap of 0.94 eV, but what it does to this partly filled shell there needn't hold in HSE06.", "The remaining notes are on the crystal's structure and ground state.", "The ground state's moments on plutonium are the spins alone, without the orbital moments that spin–orbit coupling brings. The real moments on plutonium, and their order, may be quite different, or they may vanish.", "The magnetic order is undecided, since the lowest states are too close to rank with confidence.", "A run with spin–orbit coupling can settle in several states, so it was started both afresh and from the saved density of a run without the coupling. The start from the density gives the values with the coupling, since it ended 58 meV per Pu atom below the fresh start, which had a gap of 0.25 eV. These starts can't rule out a still lower state. Each run that read the density was on the DFT code, and its time includes a repeat of the run that saved it."]}, "run_times": {"this_property": ["HSE06 single point with band energies, 2 runs (24 atoms, 18 k-points, spin-polarised): 19 min (bands at 1 k-point) and 29 min (bands at 6 k-points) on 16 vCPUs (Intel Xeon).", "HSE06 single point with band energies (24 atoms, 18 k-points, bands at 6 k-points, spin-polarised): 13 min on 32 vCPUs (AMD EPYC).", "PBEsol+U single point, 2 runs (24 atoms, 8 k-points, spin-polarised): 38 s to 5.1 min each on 4 vCPUs (Intel Xeon).", "PBEsol+U search for the lowest filling of the orbitals (24 atoms, 8 k-points, spin-polarised, light settings): 3.8 min on 4 vCPUs (Intel Xeon).", "Together these used 20 vCPU-hours."]}}